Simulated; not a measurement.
{"formula": "Ni2RhZn", "space_group": "I4/mmm", "property": "Bader charges", "method": {"name": "r²SCAN, with Bader's analysis of the density", "program": "our DFT code", "known_error": "In our tests on over 100 crystals, our DFT code's and VASP's mean charges of an element differed by 0.01 e in the median, and by about 0.3 e at most, in perchlorates, where our DFT code's match a calculation with all the electrons."}, "notes": ["A Bader charge is not an oxidation state: in a salt it's usually smaller, and in an alloy it also counts how the atoms share the space.", "Our own script averages the atoms' charges, and gives any maximum of the density on a bond between two like atoms of a non-metal or metalloid to those atoms.", "Electrons between the atoms, as in an electride, count as an atom's unless the density has a maximum there.", "The remaining notes are on the crystal's structure and ground state.", "r²SCAN can give a metal moments that are too large, or that the real one lacks, and can choose the wrong order."], "values": {"mean_charges_e": {"Ni": 0.02, "Rh": -0.42, "Zn": 0.38}, "mean_basin_volumes_Å3": {"Ni": 11.1, "Rh": 15.2, "Zn": 10.5}}, "structure": {"cell": {"a": 3.629, "c": 7.282}, "sites": [["Ni", "4d", 0, 0.5, 0.25], ["Rh", "2a", 0, 0, 0], ["Zn", "2b", 0, 0, 0.5]], "relaxed_in": "r²SCAN", "starting_structure": "a calculated one from the Alexandria database"}, "ground_state": {"method": "r²SCAN", "program": "our DFT code", "energy_above_hull_meV_per_atom": 85, "magnetic_order": "ferromagnetic"}, "run_times": {"this_property": ["Our DFT code, r²SCAN single point with Bader charges (4 atoms, 4,500 k-points, spin-polarised): 2.2 min on 4 vCPUs (Intel Xeon)."]}}